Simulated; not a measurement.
{"formula": "P4S4", "space_group": "C2/c", "property": "effective masses", "method": {"name": "r²SCAN+rVV10 without spin–orbit coupling or phonons, as the bare bands' conductivity masses, averaged over each edge's carriers at 300 K", "program": "The DFT code and BoltzTraP2 26.3.1", "known_error": "We have no test on crystals of molecules, whose masses depend strongly on the functional, and whose real carriers often hop as small polarons."}, "notes": ["A carrier's mass is the harmonic mean over directions.", "The distance to the next band is the least at one k-point, among the states within 0.1 eV of the edge.", "Coordinates of k are in the reciprocal axes of the conventional cell.", "The remaining notes are on the crystal's structure and ground state.", "A real form can lie above another if it is made at high pressure or temperature. DFT can also misrank two forms, as r²SCAN puts rutile above anatase, and hcp Co above bcc.", "In a crystal of molecules, the gap in r²SCAN+rVV10 was typically 35 to 45% narrower than by G₀W₀ in our tests."], "values": {"electron_mass_mₑ": 1.8, "electron_masses_by_direction_mₑ": {"at 4° from [10−1]": 1.3, "at 2° from [101]": 1.9, "along b": 2.8}, "electron_density_of_states_mass_mₑ": 4.0, "effective_density_of_conduction_states_at_300_K_per_cm3": 2e+20, "conduction_bottom_at": "near k = (0, 0.57, 0)", "distance_to_the_next_conduction_band_eV": 0.0, "hole_mass_mₑ": 1.3, "hole_masses_by_direction_mₑ": {"at 10° from a": 0.83, "along b": 1.3, "at 10° from the normal to the ab plane": 3.2}, "hole_density_of_states_mass_mₑ": 1.6, "effective_density_of_valence_states_at_300_K_per_cm3": 5.1e+19, "valence_top_at": "Γ", "distance_to_the_next_valence_band_eV": 0.01}, "structure": {"cell": {"a": 9.699, "b": 9.074, "c": 8.647, "beta": 102.92}, "sites": [["P", "8f", 0.001, 0.2011, 0.4363], ["P", "8f", 0.1523, 0.3864, 0.3727], ["S", "4e", 0, 0.05, 0.25], ["S", "4e", 0, 0.5381, 0.25], ["S", "8f", 0.1986, 0.2943, 0.166]], "relaxed_in": "r²SCAN+rVV10", "starting_structure": "a measured one from the Crystallography Open Database"}, "ground_state": {"method": "r²SCAN+rVV10", "program": "dft", "energy_above_hull_meV_per_atom": 24, "magnetic_order": "none"}, "notes_on_the_results": {"notes": ["The remaining notes are on the crystal's structure and ground state.", "The crystal lies 24 meV per atom above another structure of this formula, one built by analogy with a form of PSe, in space group P2_1/c, whose strongest bonds, judged by their lengths, form chains."]}, "run_times": {"this_property": ["r²SCAN+rVV10 single point with band energies, 6 runs (16 atoms, 30 k-points): from 8 s (bands at 33 k-points) to 27 s (bands at 320 k-points) on 16 vCPUs, summing to 84 s.", "r²SCAN+rVV10 single point with band energies (16 atoms, 30 k-points, bands at 1 k-point): 13 s on 4 vCPUs (Intel Xeon).", "BoltzTraP2, band interpolation and Boltzmann transport (16 atoms, 6 bands, 603 irreducible k-points): 27 s on 4 vCPUs (AMD EPYC).", "Together these used 25 vCPU-minutes."]}}